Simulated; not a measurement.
{"formula": "TiMnRuIr", "space_group": "F-43m", "property": "plasma frequency and Fermi velocity", "method": {"name": "r²SCAN", "program": "The DFT code and BoltzTraP2 26.3.1", "known_error": "In our tests on 28 metals, its plasma frequencies missed the measured ones by 13% in the median and were mostly too high, most of all in the magnets Fe and FeSn, at 1.7 and 2.6 times the measured."}, "notes": ["BoltzTraP2 interpolated the bands from 213 irreducible k-points. The sums over the Fermi surface are at 300 K, without spin–orbit coupling, averaged over magnetic domains. The plasma frequency is Drude's, unscreened. All electrons are taken to have one mean free path λ, which isn't calculated. Correlations that make electrons heavier are left out.", "These are the figures of the magnetic order that is given, and can change much with that order.", "The remaining notes are on the crystal's structure and ground state.", "A non-collinear magnetic order, of which none was calculated, may be lower.", "r²SCAN can give a metal moments that are too large, or that the real one lacks, and can choose the wrong order."], "caution": "The crystal's structure or ground state is in some doubt; see the notes after the results.", "values": {"plasma_frequency_eV": 3.84, "rms_fermi_velocity_1e5_m_per_s": 2.98, "resistivity_times_mean_free_path_1e-16_ohm_m2": 11.6}, "structure": {"cell": {"a": 6.107}, "sites": [["Ti", "4a", 0, 0, 0], ["Mn", "4b", 0.5, 0.5, 0.5], ["Ru", "4c", 0.25, 0.25, 0.25], ["Ir", "4d", 0.75, 0.75, 0.75]], "relaxed_in": "r²SCAN", "starting_structure": "a calculated one from the Alexandria database"}, "ground_state": {"method": "r²SCAN", "program": "dft", "energy_above_hull_meV_per_atom": 23, "magnetic_order": "antiferromagnetic"}, "notes_on_the_results": {"notes": ["On their own k-mesh, these sums have 0.90 states per eV and atom at the Fermi level.", "The remaining notes are on the crystal's structure and ground state.", "In its magnetic order, a distortion strains the crystal by up to 0.4% and shifts atoms by up to 0.01 Å, which is averaged out in the structure that is given."]}, "run_times": {"this_property": ["r²SCAN single point with band energies, 3 runs (8 atoms, 864 k-points, spin-polarised): from 17 s (bands at 213 k-points) to 71 s (bands at 320 k-points) on 16 vCPUs, summing to 2.0 min.", "BoltzTraP2, band interpolation and Boltzmann transport, 2 runs (8 atoms, 6 bands): 5 s (98 irreducible k-points) and 5 s (213 irreducible k-points) on 4 vCPUs (AMD EPYC).", "Together these used 33 vCPU-minutes."]}}